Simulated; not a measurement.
{"formula": "MgRhPuO6", "space_group": "P-31c", "property": "relaxed structure and formation energy", "method": {"name": "r²SCAN", "program": "dft", "known_error": "On compounds of Pa to Cm in our tests, with or without rVV10, it missed over 50 measured formation enthalpies by 0.07 to 0.08 eV per atom and 147 volumes by 2.2% on average."}, "notes": ["A learned potential took the relaxation's first steps, and DFT finished it. No distortion of lower symmetry was looked for, except any that an order of spins or orbitals brings, so the crystal may be unstable against one.", "The values with spin–orbit coupling rest on a further run, with no atom moved and the spins started along c. All the others leave it out. With Pa to Cm we haven't tested the coupling's effect on the formation energy against measurement, and it can differ much between functionals and between programs.", "The hull is built from a list of measured and predicted phases of these elements, in the same method. Most of those were relaxed by a learned potential and then loosely by DFT, which in a few left the potential's cell as it was.", "In our tests the cohesive energies of 22 transition metals missed by 0.4 eV per atom on average, and a compound carries its elements' errors in proportion.", "In our tests the cohesive energies of Th to Cm missed by up to 1 eV per atom.", "The density takes Pu's mass number as 244.", "The formation energy is relative to hcp Mg, fcc Rh, distorted δ-Pu (not its usual form, antiferromagnetic in r²SCAN, unlike the real metal) and O₂ molecules.", "Our list of phases has no other structure of this formula, so none was compared.", "A partly filled 5f shell has several states in r²SCAN, and a calculation can end in one that is up to 0.1 eV per atom above the lowest, with another gap and another ranking of the magnetic orders.", "The moments on plutonium are the spins alone, without the orbital moment, which opposes the spin and is usually as large or larger. The real moments on plutonium, and their order, may be quite different, or they may vanish.", "Plutonium has no stable isotope, so this crystal is radioactive.", "r²SCAN can choose the wrong magnetic order, or give one to a crystal that really has none."], "caution": "Some of these results are doubtful; see the notes after them.", "structure": {"cell": {"a": 5.094, "c": 9.292}, "sites": [["Mg", "2b", 0, 0, 0], ["Rh", "2c", "1/3", "2/3", 0.25], ["Pu", "2d", "2/3", "1/3", 0.25], ["O", "12i", 0.0032, 0.3398, 0.1304]], "relaxed_in": "r²SCAN", "before_relaxation": {"source": "a calculated one from the Alexandria database", "space_group": "P-31c", "cell": {"a": 5.139, "c": 9.473}, "sites": [["Mg", "2b", 0, 0, 0], ["Rh", "2c", "1/3", "2/3", 0.25], ["Pu", "2d", "2/3", "1/3", 0.25], ["O", "12i", 0.0022, 0.3393, 0.1306]]}}, "values": {"formation_energy_eV_per_atom": -2.11, "energy_above_hull_meV_per_atom": 66, "cohesive_energy_eV_per_atom": 5.16, "band_gap_eV": 0.86, "gap_is_direct": false, "least_direct_gap_eV": 1.01, "density_g_per_cm3": 7.43, "volume_Å3_per_atom": 11.6, "magnetic_order": "antiferromagnetic", "kind_of_order_is_decided_in_this_method": false, "net_moment_μB_per_formula_unit": 0.0, "formation_energy_with_spin_orbit_eV_per_atom": -2.176, "band_gap_with_spin_orbit_eV": 0.77, "dimensions_of_bonding": 3, "is_polar": false, "nearest_neighbours_Å": {"Rh–O": 2.01, "Pu–O": 2.03, "Mg–O": 2.11}, "neighbours": {"Mg": "6 O at 2.11 Å [MgO₆ octahedron]", "Rh": "6 O at 2.01 Å [RhO₆ octahedron]", "Pu": "6 O at 2.03 Å [PuO₆ octahedron, angles 86 to 93°]", "O": "1 Rh at 2.01 Å, 1 Pu at 2.03 Å and 1 Mg at 2.11 Å"}, "shortest_distances_of_other_pairs_Å": {"Rh–Pu": 2.94, "Mg–Rh": 3.75, "Mg–Pu": 3.75}, "lowest_mixture_of_other_formulas": [{"formula": "PuO2", "space_group": "Fm-3m", "share_of_atoms": 0.333, "formation_energy_eV_per_atom": -3.581, "structure_is_from": "the Materials Project"}, {"formula": "RhO2", "space_group": "P4_2/mnm", "share_of_atoms": 0.333, "formation_energy_eV_per_atom": -0.956, "structure_is_from": "the Materials Project"}, {"formula": "MgO", "space_group": "Fm-3m", "share_of_atoms": 0.222, "formation_energy_eV_per_atom": -2.973, "structure_is_from": "the Materials Project"}, {"formula": "O2", "space_group": "C2/m", "share_of_atoms": 0.111, "formation_energy_eV_per_atom": -0.028, "structure_is_from": "the Materials Project"}], "energy_above_that_mixture_meV_per_atom": 66}, "notes_on_the_results": {"notes": ["The lowest orders that were compared lie within 1 meV per magnetic atom of each other, so in this method the crystal would order only below about 10 K, if at all, unless other pairs of spins couple more strongly.", "Through its 6 O, Mg shares corners with 6 Rh and 6 Pu. Through its 6 O, Rh shares edges with 3 Pu, and corners with 6 Mg. Through its 6 O, Pu shares edges with 3 Rh, and corners with 6 Mg.", "The magnetic order is undecided, since the lowest states are too close to rank with confidence.", "The band gap is indirect, from a point near k = (0.67, −0.33, 0.33) to L. The least direct gap lies at a point near k = (0.62, −0.23, 0.42). r²SCAN puts the filled 5f levels of plutonium too high and the empty ones too low, so the real gap may be much wider than r²SCAN's, as it was by 1.5 to 2 eV in our tests of three dioxides. Here k is in the reciprocal axes of the conventional cell."]}, "run_times": {"relaxation_and_ground_state": ["The learned potential PET-OMat, first guess at the structure, which DFT may not use (18 atoms): 7 s on 4 vCPUs (Intel Xeon).", "r²SCAN single point, 7 runs (18 atoms): from 13 s (75 k-points, light settings) to 55 s (75 k-points, spin-polarised, light settings) on 4 vCPUs (Intel Xeon), summing to 4.2 min.", "r²SCAN single point, 12 runs (spin-polarised): from 24 s (36 atoms, 54 k-points, light settings) to 99 s (36 atoms, 48 k-points, light settings) on 16 vCPUs (Intel Xeon), summing to 9.4 min.", "r²SCAN relaxation (18 atoms, 108 k-points, spin-polarised, 4 steps): 46 s on 16 vCPUs (Intel Xeon).", "r²SCAN single point with band energies, 3 runs (18 atoms, 256 k-points, spin-polarised): from 47 s (bands at 19 k-points) to 87 s (bands at 73 k-points) on 16 vCPUs (Intel Xeon), summing to 3.4 min.", "r²SCAN single point with band energies (18 atoms, 75 k-points, bands at 11 k-points, spin-polarised): 1.8 min on 4 vCPUs (Intel Xeon).", "r²SCAN+SOC single point with band energies (18 atoms, 75 k-points, bands at 11 k-points): 2.8 min on 16 vCPUs (Intel Xeon).", "Together these used 4.8 vCPU-hours."]}}